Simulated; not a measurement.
{"formula": "RuAsTe", "space_group": "P2_1/c", "property": "point defect", "of": {"defect": "Ru vacancy"}, "method": {"name": "HSE06 supercell at one k-point, with the atoms held where r²SCAN left them after a search in PBEsol, and corrected for its size", "program": "VASP 6.6.1, with our DFT code for the band gap and the permittivities, and pydefect 0.10.1 for the correction"}, "notes": ["Charges from +2 to −4 were calculated, in a supercell of 48 atoms whose images lie 9.5 Å apart. There, at one mean-value k-point, away from Γ, VASP relaxed 21 defect structures with PBEsol, and then, with r²SCAN, the best at each charge that the defect held. A relaxation stops, often at its first step in the second functional, once it is predicted to gain under 4 meV more in the first or 8 meV in the second, and that gain is counted. One that runs out of steps may have up to 50 meV left. The size correction (after Kumagai and Oba) uses a static permittivity of 23 to 28 by axis."], "caution": "Some of these results are doubtful; see the notes after them.", "values": {"host_band_gap_eV": 1.64, "stable_charges": [1, 0, -1, -2], "further_charges_may_be_stable": true, "transition_levels": [{"charges": "+1/0", "above_valence_band_eV": null, "below_conduction_band_eV": null}, {"charges": "0/-1", "above_valence_band_eV": 0.75, "below_conduction_band_eV": 0.89}, {"charges": "-1/-2", "above_valence_band_eV": 1.04, "below_conduction_band_eV": 0.6}]}, "structure": {"cell": {"a": 6.396, "b": 6.327, "c": 6.439, "beta": 113.39}, "sites": [["Ru", "4e", 0.215, 0.009, 0.2056], ["As", "4e", 0.1462, 0.1436, 0.8309], ["Te", "4e", 0.344, 0.6247, 0.134]], "relaxed_in": "r²SCAN", "starting_structure": "a calculated one from the Materials Project"}, "ground_state": {"method": "r²SCAN", "program": "our DFT code", "energy_above_hull_meV_per_atom": 0, "magnetic_order": "none"}, "notes_on_the_results": {"notes": ["VASP then ran HSE06 on six of the defect's structures and on the perfect cell, with the atoms held. Those are the states that were stable in r²SCAN or might become so, and the hybrid hasn't tested any other charge. The valence-band top is the perfect cell's highest level, moved by r²SCAN's step from its k-point to the true top, and the gap of 1.6 eV is HSE06's by our DFT code. These values leave out spin–orbit coupling, which narrows the ground state's gap by 0.04 eV.", "A carrier is widely spread in the hybrid. In so small a cell its exchange with itself and the size correction then make its level too deep, so that isn't settled.", "A charge of +2 or −3 isn't counted, since its last carriers may belong to the host, and stay near the defect only in so small a cell. But it may be a real state of the defect.", "As the Fermi level rises through the gap, the defect's charge seems to go from +2 to +1, then 0, then −1, then −2, then −3. (+2/+1) isn't settled, and came out 0.35 eV above the valence-band top and 1.29 eV below the conduction-band bottom. (+1/0) isn't settled, and came out 0.55 eV above the valence-band top and 1.09 eV below the conduction-band bottom. (0/−1) lies 0.75 eV above the valence-band top and 0.89 eV below the conduction-band bottom. (−1/−2) lies 1.04 eV above the valence-band top and 0.60 eV below the conduction-band bottom. (−2/−3) isn't settled, and came out 1.57 eV above the valence-band top and 0.07 eV below the conduction-band bottom.", "Counting from the valence-band top, the study from r²SCAN's energies, in the same gap, has (+1/0) at 0.31 eV; (0/−1) at 0.81 eV; (−1/−2) at 1.04 eV. Not all of that study's levels are settled.", "At a charge of 0, its 3 nearest As (at first 2.43 Å away) move about 0.05 Å outwards, and its 3 nearest Te (at first 2.67 to 2.69 Å away) move about 0.05 Å inwards. At a charge of −1, with one unpaired electron and 58% of the atoms' spin on two As and two Ru, its 3 nearest As (at first 2.43 Å away) move by under 0.05 Å on average, and its 3 nearest Te (at first 2.67 to 2.69 Å away) move about 0.05 Å inwards. At a charge of +1, with one unpaired electron, its 3 nearest As (at first 2.43 Å away) move about 0.1 Å outwards, and its 3 nearest Te (at first 2.67 to 2.69 Å away) move by under 0.05 Å on average. At a charge of −2, its 3 nearest As (at first 2.43 Å away) move about 0.05 Å inwards, and its 3 nearest Te (at first 2.67 to 2.69 Å away) move about 0.05 Å inwards. At a charge of +2, its 3 nearest As (at first 2.43 Å away) move about 0.1 Å outwards, and its 3 nearest Te (at first 2.67 to 2.69 Å away) move by under 0.05 Å on average.", "At a charge of −3 a carrier has a wide orbital, which in so small a cell gains up to 0.14 eV too much by exchange with itself, so it may be bound that much less.", "This method has missed carriers that trap themselves on low-spin Co in its oxides, so it may miss one on Ru here, and a level near a band edge may in truth be deeper. That near the conduction-band bottom, and at so high a charge, (−2/−3) may not lie in the gap at all, given the error of the correction for the cell's size.", "The study in r²SCAN has these doubts, which the hybrid hasn't tested. Two or more of the vacancy's holes can bond the anions around it in many ways, and the search began from few of those. In our tests on cations' vacancies a wider one lowered some states by over 1 eV, and changed the stable charges of 25 of 38, mostly by adding a positive one low in the gap. So at the charges that hold that many holes the energy may be too high, and a stable charge or a level may be missing or wrong.", "In r²SCAN another spin lay about as low at a charge of 0. The hybrid wasn't run with that spin, so such a charge may be more stable than it seems here.", "The remaining notes are on the crystal's structure and ground state.", "Without spin–orbit coupling, a narrow gap in r²SCAN of a compound of Sb, Te, Hg or Tl can be too wide as well as too narrow."], "on_the_method": {"known_error": "This sort of defect wasn't checked systematically, but donors' levels deeper than 0.1 eV were 0.3 eV from measured ones on average, and anion vacancies' 0.5 eV."}}, "run_times": {"this_property": ["Our DFT code, r²SCAN single point (12 atoms, 40 k-points): 11 s on 4 vCPUs (Intel Xeon 6975P-C).", "Our DFT code, HSE06 single point with band energies (12 atoms, 72 k-points, bands at 6 k-points): 6.1 min on 16 vCPUs (Intel Xeon).", "Our DFT code, r²SCAN single point with band energies (12 atoms, 80 k-points, bands at 4 k-points): 11 s on 4 vCPUs (Intel Xeon).", "Our DFT code, r²SCAN DFPT Γ-point phonons, permittivity and Born charges with their ground state (12 atoms, 96 k-points, further k-points of its own for the field's response): 6 s on one H100 GPU.", "pydefect, finite-size charge corrections, 28 runs: 2 to 3 s each on 4 vCPUs, summing to 62 s.", "Its runs, timed or not, include those on the perfect crystal, and the semilocal search for the defect's structures."]}}